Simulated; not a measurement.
{"formula": "Na14LiBa14N6", "space_group": "Fm-3m", "property": "surface energy and work function", "of": {"face": "(1 1 1)", "terminations": ["2 Na (out of 3 Na), with 3 Na at 1.79 Å and Ba at 2.01 Å beneath it as cut", "Na (out of 3 Na), with 3 Na at 1.79 Å and Ba at 2.01 Å beneath it as cut"]}, "method": {"name": "r²SCAN on a slab", "program": "dft", "known_error": "In our r²SCAN tests, work functions were 0.2 eV too low on average and up to 0.7 (37 faces of 16 crystals), and five elements' mean surface energies within 21% of measurement; compounds' are untested."}, "notes": ["The surface stress is rough: in our test on one face of a metal, it went from 0.8 to 1.9 N/m with the mesh and the thickness.", "The cut shares one plane's atoms unevenly between the two sides, and a face that ends in a whole plane can have very different values.", "The cut breaks 4.3 Na–Ba (4.17 Å) and 4.3 Na–Na (3.66 Å) bonds per nm², besides 13.0 Na–Ba (4.42 to 4.52 Å) contacts, for the two new faces together.", "The slab's two sides differ, so its energy and stress are their means, and any pair of numbers is in the order of the terminations.", "The slab is bare and stoichiometric. A learned potential (PET-OMat) chose its cut and starting positions, from which r²SCAN relaxed it, with its middle held. A reconstruction may have been missed, and no other thickness was tried."], "caution": "Some of these results are doubtful; see the notes after them.", "values": {"mean_surface_energy_J_per_m2": 0.2, "work_function_eV": [2.52, 2.51], "mean_tensile_surface_stress_averaged_over_directions_N_per_m": 0.1, "outer_atoms_move_out_from_slab_middle_A": [{"Na": 0.15}, {"Na": 0.12}]}, "structure": {"cell": {"a": 17.907}, "sites": [["Na", "24d", 0, 0.25, 0.25], ["Na", "32f", 0.3272, 0.3272, 0.3272], ["Li", "4a", 0, 0, 0], ["Ba", "24e", 0.2832, 0, 0], ["Ba", "32f", 0.1019, 0.1019, 0.1019], ["N", "24e", 0.1464, 0, 0]], "relaxed_in": "r²SCAN", "starting_structure": "a calculated one from the Materials Project", "slab": {"atoms": 35, "thickness_A": 10.3, "surface_cell": {"a": 12.66, "b": 12.66, "gamma": 120.0}}}, "ground_state": {"method": "r²SCAN", "program": "dft", "energy_above_hull_meV_per_atom": 0, "magnetic_order": "none"}, "notes_on_the_results": {"notes": ["The atoms of so soft a crystal can stay where the learned potential left them, with forces under the limit, so the outer atoms' moves are unsure.", "Another cut of this face gives 0.2 J/m², as the mean of its two sides."]}, "run_times": {"this_property": ["The learned potential PET-OMat, first guess at the structure, which DFT may not use (35 atoms): 9 s on 4 vCPUs (Intel Xeon).", "The learned potential PET-OMat, screening and relaxations of candidate slabs, 3 runs (at most 112 atoms): from 64 s (1 face) to 4.9 min (8 faces) on 16 vCPUs (AMD EPYC), summing to 7.3 min.", "r²SCAN relaxation in a fixed cell, 6 runs (9 k-points, cell with vacuum): from 83 s (70 atoms, 4 steps) to 5.1 min (70 atoms, 6 steps) on 16 vCPUs (Intel Xeon), summing to 17 min.", "r²SCAN single point, 9 runs: from 47 s (35 atoms, 25 k-points, cell with vacuum) to 7.0 min (35 atoms, 220 k-points) on 16 vCPUs (Intel Xeon), summing to 28 min.", "Together these used 14 vCPU-hours.", "These runs were for 6 cuts of its faces together."]}}